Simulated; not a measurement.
{"formula": "CsCoPuCl6", "space_group": "P2_1", "property": "band gap", "method": {"name": "HSE06, without phonons or spin–orbit coupling", "program": "dft", "known_error": "We have no test on such magnets, and in our tests on four magnetic dioxides of actinides HSE06 missed the measured gap by 0.3 eV on average."}, "notes": ["Whether the gap is direct is left open, since the calculated cell is nearly 2 copies of a smaller one, whose bands it folds together.", "Excitations within a partly filled d shell can absorb light far below this gap.", "Spin–orbit coupling, which is left out, splits a partly filled f shell, and may change this gap markedly.", "The remaining notes are on the crystal's structure and ground state.", "A partly filled 5f shell has several states in r²SCAN, and a calculation can end in one that is up to 0.1 eV per atom above the lowest, with another gap and another ranking of the magnetic orders. An order of the 5f electrons can distort a crystal far more here than it really does: in our tests it strained a cubic one by 3.5%.", "r²SCAN puts the filled 5f levels of plutonium too high and the empty ones too low, so the real gap may be much wider than r²SCAN's, as it was by 1.5 to 2 eV in our tests of three dioxides.", "r²SCAN+U+rVV10 can choose the wrong magnetic order, or give one to a crystal that really has none."], "caution": "The crystal's structure or ground state is in some doubt; see the notes after the results.", "values": {"band_gap_eV": 3.57, "gap_type": null, "least_direct_gap_eV": null, "band_gap_with_spin_orbit_eV": null, "sizes_of_the_largest_moments_within_atomic_spheres_μB": {"Pu": 4.72, "Co": 2.69}}, "structure": {"cell": {"a": 9.903, "b": 10.857, "c": 10.082, "beta": 92.95}, "sites": [["Cs", "2a", 0.1188, 0, 0.1209], ["Cs", "2a", 0.3796, 0.4977, 0.3777], ["Co", "2a", 0.0612, 0.8208, 0.6325], ["Co", "2a", 0.4416, 0.3184, 0.8661], ["Pu", "2a", 0.1744, 0.1644, 0.6433], ["Pu", "2a", 0.3269, 0.6614, 0.8574], ["Cl", "2a", 0.0144, 0.8474, 0.3942], ["Cl", "2a", 0.039, 0.5182, 0.3034], ["Cl", "2a", 0.0869, 0.7802, 0.8769], ["Cl", "2a", 0.1573, 0.2089, 0.3742], ["Cl", "2a", 0.196, 0.6341, 0.6124], ["Cl", "2a", 0.2234, 0.4291, 0.8832], ["Cl", "2a", 0.2772, 0.9329, 0.6122], ["Cl", "2a", 0.3077, 0.132, 0.8869], ["Cl", "2a", 0.3399, 0.7072, 0.1261], ["Cl", "2a", 0.4166, 0.2786, 0.6217], ["Cl", "2a", 0.4592, 0.0162, 0.1964], ["Cl", "2a", 0.4863, 0.3457, 0.1051]], "relaxed_in": "r²SCAN+U+rVV10 (U = 2.3 eV on Co)", "starting_structure": "a calculated one from the Alexandria database"}, "ground_state": {"method": "r²SCAN+U+rVV10", "program": "dft", "energy_above_hull_meV_per_atom": 68, "band_gap_eV": 1.13, "band_gap_with_spin_orbit_eV": 0.95, "magnetic_order": "ferrimagnetic"}, "notes_on_the_results": {"notes": ["HSE06 with spin–orbit coupling isn't set up here for magnets. The change that the coupling makes in r²SCAN+U+rVV10 would leave a gap of 3.39 eV, but what it does to this partly filled shell there needn't hold in HSE06.", "The remaining notes are on the crystal's structure and ground state.", "The crystal's relaxation began in space group P312 with 9 atoms in the primitive cell, and didn't keep that symmetry.", "The ground state's moments on plutonium are the spins alone, without the orbital moments that spin–orbit coupling brings. The real moments on plutonium, and their order, may be quite different, or they may vanish.", "The ground state's band edges weren't searched for again with spin–orbit coupling, so its gap with that may be too wide."]}, "run_times": {"this_property": ["HSE06 single point with band energies, 2 runs (36 atoms, 6 k-points, bands at 6 k-points, spin-polarised): 46 to 50 min each on 32 vCPUs (Intel Xeon).", "PBEsol+U single point, with its SCF unconverged, 2 runs (36 atoms, 4 k-points, spin-polarised): 8.0 to 15 min each on 4 vCPUs (Intel Xeon).", "PBEsol+U single point, 2 runs (36 atoms, 4 k-points, spin-polarised): 32 s to 6.7 min each on 16 vCPUs (Intel Xeon).", "PBEsol+U search for the lowest filling of the orbitals (36 atoms, 4 k-points, spin-polarised, light settings): 3.6 min on 16 vCPUs (Intel Xeon).", "Together these used 55 vCPU-hours."]}}